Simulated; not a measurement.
{"formula": "Mg2V3O8", "space_group": "C2/m", "property": "lattice thermal conductivity", "of": {"temperature_K": 300}, "method": {"name": "the phonons' Boltzmann equation with three-phonon, four-phonon and isotope scattering but none by spins, and wave-like tunnelling between branches, on forces from r²SCAN+U", "program": "The DFT code, phono3py 4.13 and FourPhonon 1.3, with our own scripts for the force constants", "known_error": "In our test of r²SCAN near 300 K on 44 crystals that are bonded in three dimensions, it lay typically 13% above single crystals' measured values and 50% above polycrystals', and one in ten was off by a factor of 2. None of those was a metal or a magnet, or held hydrogen."}, "notes": ["The crystal is taken as perfectly ordered, and any mixing of its elements on one kind of site, as in a solid solution, would usually lower the conductivity, and greatly if their masses differ widely.", "The conductivity is a mean over directions, for the perfect lattice as it is at 0 K, whether or not that survives to this temperature.", "The force constants were fitted to the forces in 54 randomly displaced supercells, with Born charges found by perturbation theory with PBEsol+U, on the crystal as relaxed in that, with a U of 2.4 eV on V.", "The strongest bonds set the cubic forces' share, which says little of a loosely held atom.", "The carriers' medians are weighted by the heat that each mode carries, and that of the free path needn't be the product of the other two. These medians follow whichever modes still carry the heat, so more scattering can raise them.", "Branches are counted from the lowest at each wavevector.", "The phonons' mesh has 630 wavevectors, and a listed mode's share of the heat is that of all its equivalent wavevectors together. The modes nearest Γ also stand for the longer waves that the mesh misses, so their shares, and those of the lowest frequencies, depend on the mesh.", "Tunnelling between branches is in the conductivity, and is left out of the shares of the heat and of the medians.", "The grains' walls are taken to scatter every phonon. The values by axis within one grain have the bulk crystal's tunnelling.", "An element's sites are numbered in the order in which the structure lists them.", "The heat capacity and the diffusivity too are the vibrations' alone.", "Wavevectors q are in the reciprocal axes of the conventional cell.", "The remaining notes are on the crystal's structure and ground state.", "r²SCAN+U can choose the wrong magnetic order, or give one to a crystal that really has none.", "A U can give moments to a compound with one d electron that really has none, as it does the metal SrVO₃, and VO₂, whose ions really pair."], "caution": "The crystal's structure or ground state is in some doubt; see the notes after the results.", "values": {"conductivity_W_per_m_K": 6.7, "conductivity_by_axis_W_per_m_K": {"a": 5.7, "b": 6.5, "c": 8.5}, "principal_conductivities_W_per_m_K": [5.2, 6.5, 8.5], "isotopically_pure_conductivity_W_per_m_K": 6.8, "conductivity_in_100_nm_grains_W_per_m_K": 4.8, "conductivity_by_axis_within_one_100_nm_grain_W_per_m_K": {"a": 3.9, "b": 4.8, "c": 6.0}, "frequency_below_which_heat_is_carried_in_100_nm_grains_cm-1": {"50%": 102, "90%": 264}, "percent_of_heat_by_the_lowest_three_branches_in_100_nm_grains": 77, "lattice_thermal_diffusivity_mm2_per_s": 2.3, "isochoric_heat_capacity_MJ_per_m3_K": 2.9, "heat_carriers": {"median_free_path_nm": 29, "median_speed_km_per_s": 4.6, "median_lifetime_ps": 5.7, "percent_of_heat_capacity_that_carries_half_the_heat": 0.62}, "frequency_below_which_heat_is_carried_cm-1": {"50%": 84, "90%": 214}, "percent_of_heat_by_frequency_cm-1": {"0 to 50": 19, "50 to 100": 43, "100 to 150": 20, "150 to 200": 7, "200 to 250": 3, "250 to 300": 2, "300 to 350": 2, "over 350": 4}, "percent_of_heat_by_branch": {"1": 16, "2": 38, "3": 29, "4": 2, "5": 1, "6": 2, "7 to 39": 11}, "modes_that_carry_the_most_heat": [{"branch": 3, "at": "q = (1/5, 0, 0)", "equivalent_wavevectors": 2, "frequency_cm-1": 56, "speed_km_per_s": 8.0, "lifetime_ps": 26, "percent_of_heat": 4.0}, {"branch": 2, "at": "q = (1/5, 0, −1/9)", "equivalent_wavevectors": 2, "frequency_cm-1": 38, "speed_km_per_s": 4.6, "lifetime_ps": 58, "percent_of_heat": 3.6}, {"branch": 2, "at": "q = (1/5, 1/7, 0)", "equivalent_wavevectors": 4, "frequency_cm-1": 49, "speed_km_per_s": 4.6, "lifetime_ps": 34, "percent_of_heat": 3.6}, {"branch": 3, "at": "q = (0, 0, 1/9)", "equivalent_wavevectors": 2, "frequency_cm-1": 69, "speed_km_per_s": 8.6, "lifetime_ps": 15, "percent_of_heat": 3.2}, {"branch": 3, "at": "q = (0, 1/7, 0)", "equivalent_wavevectors": 2, "frequency_cm-1": 60, "speed_km_per_s": 7.3, "lifetime_ps": 17, "percent_of_heat": 2.8}, {"branch": 3, "at": "q = (1/5, 1/7, −1/9)", "equivalent_wavevectors": 4, "frequency_cm-1": 96, "speed_km_per_s": 8.0, "lifetime_ps": 8.5, "percent_of_heat": 2.6}, {"branch": 2, "at": "q = (0, 1/7, 0)", "equivalent_wavevectors": 2, "frequency_cm-1": 41, "speed_km_per_s": 5.0, "lifetime_ps": 32, "percent_of_heat": 2.6}, {"branch": 3, "at": "q = (1/5, 0, −1/9)", "equivalent_wavevectors": 2, "frequency_cm-1": 73, "speed_km_per_s": 8.5, "lifetime_ps": 12, "percent_of_heat": 2.5}], "heat_capacity_weighted_anharmonic_linewidth_percent_of_frequency": 2.9, "cubic_forces_at_classical_thermal_displacements_percent_of_harmonic": 15, "four_phonon_percent_of_heat_carrying_phonons_scattering": 5, "tunnelling_percent_of_conductivity": 9}, "structure": {"cell": {"a": 10.41, "b": 5.891, "c": 4.78, "beta": 111.38}, "sites": [["Mg", "4i", 0.2724, 0, 0.8414], ["V", "2a", 0, 0, 0], ["V", "4h", 0, 0.2765, 0.5], ["O", "4i", 0.1053, 0, 0.4023], ["O", "4i", 0.3922, 0, 0.5847], ["O", "8j", 0.116, 0.2263, 0.8941]], "relaxed_in": "r²SCAN+U (U = 1 eV on V)", "starting_structure": "a calculated one from the Alexandria database"}, "ground_state": {"method": "r²SCAN+U", "program": "dft", "energy_above_hull_meV_per_atom": 51, "magnetic_order": "antiferromagnetic"}, "notes_on_the_results": {"notes": ["The direction of the lowest principal value lies 1° from the normal to b and c.", "The forces are those of the antiferromagnetic state that was calculated, at 0 K. Its spins or orbitals then have less symmetry than the crystal, so the fit averages the force constants over their domains, and misses the harmonic forces by 1.3%. Heat that the spins carry is left out, and so is their scattering of phonons. That scattering would lower the lattice's part, above all where the spins are disordered. In our test at 300 K, MnF₂, MnO and MnTe, and NiO and Fe₂O₃ with a U, came out at 0.7 to 1.4 times their measured conductivities, but Cr₂O₃ at 3.4 times.", "The conductivity would be 5% higher without four-phonon scattering, and 1% lower in the relaxation-time approximation.", "Our own correction for the longest sound waves, which phono3py's mesh samples poorly, gives 15% of the conductivity.", "Tunnelling isn't calculated again for the mean values without four-phonon scattering, with one isotope of each element and in grains, but is held at 0.62 W/(m K).", "By the fitted force constants, the lowest optical mode at Γ is 170 cm⁻¹, moving the atoms mostly along a, with 86% of its kinetic energy on V (57% on V1 and 29% on V2); and the lowest mode of the waves that double the cell, at the zone-boundary point q = (1, 0, 0), is 56 cm⁻¹, moving the atoms mostly along c, with 55% of its kinetic energy on V (39% on V2 and 16% on V1) and 39% on O (19% on O3 and 10% on O1).", "A separate calculation of its harmonic spectrum, by frozen waves, found no imaginary mode at its own wavevectors.", "The remaining notes are on the crystal's structure and ground state.", "Another structure of this formula, one from the Materials Project in space group P31c, lies 8 meV per atom below the crystal."]}, "run_times": {"this_property": ["Drawing of randomly displaced supercells: 3 s on 4 vCPUs (AMD EPYC).", "r²SCAN+U single point, 58 runs (spin-polarised): from 45 s (78 atoms, 2×2×2 k-mesh) to 5.3 min (130 atoms, 2×2×2 k-mesh) on 16 vCPUs (AMD EPYC), summing to 2.1 h.", "PBEsol+U single point, 2 runs (26 atoms, 32 k-points, spin-polarised): 19 to 21 s each on 4 vCPUs (AMD EPYC).", "PBEsol+U single point, 2 runs (26 atoms, spin-polarised): 29 s (160 k-points) and 34 s (192 k-points) on 16 vCPUs (AMD EPYC).", "PBEsol+U search for the lowest filling of the orbitals (26 atoms, 12 k-points, spin-polarised, light settings): 58 s on 4 vCPUs (AMD EPYC).", "PBEsol+U relaxation (26 atoms, 80 k-points, spin-polarised, 7 steps): 27 s on 16 vCPUs (AMD EPYC).", "PBEsol+U single point with band energies, 3 runs (26 atoms, 160 k-points, spin-polarised): from 23 s (bands at 45 k-points) to 68 s (bands at 281 k-points) on 16 vCPUs (AMD EPYC), summing to 2.0 min.", "PBEsol+U DFPT permittivity and Born charges with their ground state (26 atoms, 96 k-points, 384-point k-mesh for the field's response in a reduced basis, spin-polarised): 8.7 min on 32 vCPUs (AMD EPYC).", "phono3py and FourPhonon, phonon Boltzmann transport with three-phonon scattering and randomly sampled four-phonon processes, after a fit of force constants to given forces (13 atoms, 630 three-phonon q-points): 5.7 min on 16 vCPUs (Intel Xeon).", "Together these used 41 vCPU-hours."]}}